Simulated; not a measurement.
{"material": "amorphous Si₀.₇Ge₀.₃O₂ on Si", "family": "amorphous insulators on silicon, germanium and other cubic channels", "design": {"channel": "Si", "host": "Si", "guest": "Ge", "share": 0.3, "nitrogen": 0}, "what": "one cell of amorphous Si₀.₇Ge₀.₃O₂", "formula": "Ge12O80Si28", "method": "Quenched from the melt with the learned potential PET-MAD, which also gave the vibrations, and relaxed with its cell in r²SCAN (our DFT code). The gap with vibrations is from one snapshot, so its difference from the gap at rest is noisy. A gap is at Γ. It passes over one filled level for every 20 anions, and up to as many empty ones that are spread over fewer than ten atoms. The optical permittivity is from r²SCAN in VASP.", "check_against_measurements": {"summary": "This method failed its check, against internal photoemission from one group on 12 channels and photoemission from seven groups on silicon. Between channels, a change in the insulator's conduction edge over the channel's valence edge was 0.68 eV off (root mean square), where 0.5 was allowed and predicting no change gives 0.70. A change of insulator was 0.69 eV off for electrons, against 0.64, and 0.87 for holes, against 0.92. Without silica, both were about twice as far off as predicting no change. Against internal photoemission, the conduction edges of insulators other than silica lay 0.5 eV too low on silicon, on average, and 0.5 eV too high on germanium. Barriers for holes were 0.7 eV too high on average, and Al₂O₃'s and HfO₂'s on silicon 0.9 to 2.3 eV too high. Nine of the alloy channels weren't compared, SiGe among them. The channel's gap, which the barrier for electrons subtracts, is unchecked, as are the density, the permittivity and the bonds.", "properties": {}}, "caveats": ["By our own rule, a cell is partly crystallised if its cations' strongest Bragg peak is over half a perfect crystal's. Glassy ones have 0.15 to 0.4 of it, and some lie between.", "The hybrid's gaps of these glasses can miss those of real films by about 2 eV either way. Silica's is 9.9 eV against a measured 8.9 (Afanas'ev and Stesmans, 2000)."], "quench_ps": 13.8, "partly_crystallised": false, "density_g_cm3": 2.546, "optical_permittivity_zz": 2.176, "gap_ev": {"r2scan": 3.855, "hse06": 5.078, "dielectric_dependent_pbe0": 8.141, "dielectric_dependent_pbe0_with_vibrations": 7.959}, "cations": {"Ge": {"anions_around": 4.083, "median_bond_angstrom": 1.74}, "Si": {"anions_around": 4.0, "median_bond_angstrom": 1.621}}, "largest_force_left_ev_angstrom": 0.041, "structure_from_learned_potential": {"lattice_angstrom": [[12.499, 0.0, 0.0], [0.0, 12.499, 0.0], [0.0, 0.0, 12.499]], "sites_fractional": [["O", 0.9756, 0.0348, 0.0193], ["Si", 0.9717, 0.0984, 0.9086], ["Si", 0.1591, 0.9217, 0.3873], ["Ge", 0.0892, 0.4887, 0.3769], ["O", 0.3057, 0.7647, 0.6318], ["O", 0.0005, 0.2265, 0.9193], ["O", 0.1468, 0.4878, 0.7363], ["O", 0.6633, 0.7852, 0.5466], ["O", 0.0374, 0.1142, 0.2444], ["Si", 0.2106, 0.6918, 0.3303], ["O", 0.027, 0.9294, 0.3922], ["Si", 0.7873, 0.463, 0.1722], ["O", 0.2419, 0.3545, 0.6098], ["O", 0.5855, 0.0498, 0.9857], ["Si", 0.9687, 0.3113, 0.8286], ["Si", 0.745, 0.054, 0.4072], ["O", 0.8341, 0.1392, 0.1325], ["Si", 0.1834, 0.3334, 0.2275], ["O", 0.6161, 0.7545, 0.7521], ["Si", 0.705, 0.5257, 0.3949], ["O", 0.4115, 0.5395, 0.0956], ["O", 0.2229, 0.249, 0.3214], ["O", 0.3213, 0.5532, 0.593], ["O", 0.9945, 0.6571, 0.7482], ["O", 0.776, 0.9652, 0.0359], ["O", 0.7851, 0.506, 0.2929], ["Si", 0.7415, 0.2262, 0.1174], ["O", 0.6087, 0.4396, 0.4046], ["Si", 0.6673, 0.5431, 0.9798], ["O", 0.8567, 0.0904, 0.3559], ["O", 0.6974, 0.5297, 0.1053], ["O", 0.6573, 0.0047, 0.3276], ["Si", 0.561, 0.2216, 0.711], ["O", 0.9143, 0.4715, 0.6592], ["O", 0.6373, 0.8628, 0.9283], ["O", 0.2, 0.8938, 0.5068], ["O", 0.4722, 0.6813, 0.5222], ["O", 0.8019, 0.7484, 0.8433], ["Ge", 0.9367, 0.7308, 0.8536], ["Si", 0.3716, 0.0456, 0.1441], ["O", 0.3778, 0.3852, 0.9547], ["O", 0.0502, 0.0475, 0.8194], ["O", 0.2804, 0.6852, 0.438], ["Si", 0.3476, 0.5267, 0.2094], ["Si", 0.6341, 0.8429, 0.6581], ["O", 0.7825, 0.5163, 0.499], ["Ge", 0.1773, 0.1324, 0.2459], ["Ge", 0.577, 0.7361, 0.4485], ["Si", 0.3452, 0.6732, 0.5473], ["O", 0.8436, 0.3003, 0.7991], ["O", 0.476, 0.3109, 0.7538], ["O", 0.2803, 0.6345, 0.2356], ["O", 0.73, 0.9201, 0.7026], ["Ge", 0.0132, 0.5217, 0.74], ["O", 0.2497, 0.2994, 0.8099], ["O", 0.2067, 0.0344, 0.3534], ["Si", 0.1788, 0.359, 0.7212], ["Ge", 0.5599, 0.9271, 0.2647], ["O", 0.6426, 0.2739, 0.6249], ["O", 0.7786, 0.9663, 0.4982], ["O", 0.5284, 0.822, 0.3508], ["O", 0.7323, 0.2563, 0.9906], ["Ge", 0.3817, 0.289, 0.8559], ["Ge", 0.9014, 0.521, 0.9732], ["O", 0.4896, 0.29, 0.3225], ["Si", 0.2479, 0.8821, 0.6241], ["Si", 0.7476, 0.2248, 0.5652], ["O", 0.9854, 0.4576, 0.4652], ["O", 0.9802, 0.4437, 0.8715], ["O", 0.6543, 0.6428, 0.3809], ["O", 0.5277, 0.9128, 0.6379], ["O", 0.4107, 0.3969, 0.4836], ["O", 0.6385, 0.179, 0.8072], ["O", 0.1864, 0.8173, 0.3109], ["O", 0.904, 0.9447, 0.1985], ["Si", 0.4656, 0.4408, 0.0306], ["Ge", 0.9631, 0.0163, 0.305], ["O", 0.7761, 0.5072, 0.9142], ["O", 0.4379, 0.9887, 0.2415], ["O", 0.641, 0.6633, 0.9469], ["O", 0.9012, 0.482, 0.1052], ["O", 0.4582, 0.9815, 0.8248], ["Si", 0.0376, 0.9349, 0.7552], ["O", 0.2451, 0.047, 0.1544], ["Ge", 0.512, 0.2478, 0.1925], ["Ge", 0.7608, 0.2041, 0.8647], ["O", 0.0562, 0.3081, 0.7321], ["Si", 0.4518, 0.999, 0.6967], ["O", 0.4154, 0.1663, 0.9096], ["Si", 0.8735, 0.0202, 0.099], ["O", 0.7001, 0.1633, 0.462], ["O", 0.5222, 0.3623, 0.1152], ["O", 0.3958, 0.9911, 0.028], ["O", 0.3323, 0.9767, 0.6535], ["Si", 0.4851, 0.4076, 0.3774], ["O", 0.961, 0.6467, 0.9648], ["O", 0.0974, 0.6252, 0.3461], ["Si", 0.8797, 0.4395, 0.5362], ["O", 0.5625, 0.4761, 0.9507], ["O", 0.9991, 0.8522, 0.8499], ["O", 0.2138, 0.4616, 0.4341], ["O", 0.8468, 0.0937, 0.8658], ["Si", 0.6499, 0.9438, 0.027], ["O", 0.0788, 0.4056, 0.2671], ["O", 0.2732, 0.4226, 0.1958], ["Ge", 0.8209, 0.9948, 0.6276], ["O", 0.7694, 0.3368, 0.1773], ["O", 0.9486, 0.9497, 0.6613], ["Si", 0.6749, 0.7579, 0.8672], ["O", 0.6333, 0.1809, 0.1727], ["O", 0.834, 0.3179, 0.538], ["O", 0.4351, 0.5022, 0.3033], ["Si", 0.2978, 0.4415, 0.5292], ["O", 0.8079, 0.1348, 0.6412], ["O", 0.4937, 0.1192, 0.6675], ["Si", 0.464, 0.049, 0.935], ["O", 0.1493, 0.8923, 0.7089], ["O", 0.4106, 0.1705, 0.1427], ["O", 0.1573, 0.2458, 0.1382], ["O", 0.6077, 0.8917, 0.138]]}, "structure_after_r2scan": {"lattice_angstrom": [[12.019, 0.257, 0.016], [0.257, 12.542, 0.05], [0.016, 0.05, 12.718]], "sites_fractional": [["O", 0.9938, 0.0282, 0.9982], ["Si", 0.9808, 0.0947, 0.8913], ["Si", 0.1525, 0.9224, 0.3902], ["Ge", 0.0932, 0.4923, 0.3919], ["O", 0.3264, 0.7657, 0.622], ["O", 0.0101, 0.2211, 0.9009], ["O", 0.1431, 0.491, 0.7225], ["O", 0.6684, 0.7784, 0.5614], ["O", 0.0143, 0.1338, 0.283], ["Si", 0.2074, 0.6918, 0.3374], ["O", 0.0147, 0.9325, 0.3952], ["Si", 0.7998, 0.4597, 0.1657], ["O", 0.254, 0.3552, 0.6065], ["O", 0.5852, 0.0531, 0.9923], ["Si", 0.9695, 0.3106, 0.8168], ["Si", 0.7199, 0.0551, 0.405], ["O", 0.8535, 0.1381, 0.1137], ["Si", 0.172, 0.3375, 0.2355], ["O", 0.6142, 0.7684, 0.7688], ["Si", 0.7206, 0.5285, 0.3835], ["O", 0.4055, 0.536, 0.0977], ["O", 0.2187, 0.2497, 0.3242], ["O", 0.3289, 0.5523, 0.5907], ["O", 0.9717, 0.659, 0.7422], ["O", 0.7864, 0.961, 0.0355], ["O", 0.803, 0.5043, 0.2836], ["Si", 0.7526, 0.2254, 0.11], ["O", 0.6228, 0.4447, 0.3905], ["Si", 0.6643, 0.5412, 0.9816], ["O", 0.8097, 0.043, 0.3132], ["O", 0.701, 0.528, 0.1042], ["O", 0.5987, 0.03, 0.3582], ["Si", 0.5563, 0.2244, 0.7088], ["O", 0.8967, 0.474, 0.6657], ["O", 0.6219, 0.8575, 0.9605], ["O", 0.1995, 0.8963, 0.5072], ["O", 0.4902, 0.6629, 0.5165], ["O", 0.7967, 0.7531, 0.8805], ["Ge", 0.9347, 0.7314, 0.8557], ["Si", 0.3561, 0.0414, 0.1466], ["O", 0.3664, 0.3964, 0.9497], ["O", 0.0558, 0.0412, 0.7989], ["O", 0.2918, 0.6856, 0.435], ["Si", 0.3408, 0.5219, 0.2102], ["Si", 0.639, 0.844, 0.6678], ["O", 0.7949, 0.5166, 0.4885], ["Ge", 0.1595, 0.1393, 0.2555], ["Ge", 0.592, 0.7345, 0.4543], ["Si", 0.3585, 0.6684, 0.5425], ["O", 0.8384, 0.3012, 0.7948], ["O", 0.4729, 0.3183, 0.755], ["O", 0.2681, 0.6297, 0.2389], ["O", 0.7425, 0.9152, 0.7041], ["Ge", 0.0036, 0.5248, 0.7361], ["O", 0.2434, 0.3032, 0.8059], ["O", 0.1998, 0.0324, 0.3519], ["Si", 0.1785, 0.3621, 0.7104], ["Ge", 0.5443, 0.9321, 0.2776], ["O", 0.6382, 0.2709, 0.6199], ["O", 0.763, 0.9722, 0.4976], ["O", 0.5336, 0.8233, 0.3626], ["O", 0.7306, 0.2578, 0.9865], ["Ge", 0.3777, 0.2971, 0.8571], ["Ge", 0.911, 0.5197, 0.9683], ["O", 0.5043, 0.2894, 0.3209], ["Si", 0.2541, 0.8785, 0.6204], ["Si", 0.7517, 0.2256, 0.5625], ["O", 0.007, 0.4516, 0.494], ["O", 0.9831, 0.4396, 0.8634], ["O", 0.6748, 0.6506, 0.3763], ["O", 0.5328, 0.9226, 0.6443], ["O", 0.4309, 0.3963, 0.4839], ["O", 0.6356, 0.1775, 0.8036], ["O", 0.1799, 0.8169, 0.3164], ["O", 0.9472, 0.9478, 0.1786], ["Si", 0.4586, 0.4369, 0.0304], ["Ge", 0.9514, 0.014, 0.2995], ["O", 0.7787, 0.5134, 0.9142], ["O", 0.4098, 0.9582, 0.2342], ["O", 0.6201, 0.658, 0.9481], ["O", 0.9154, 0.477, 0.0969], ["O", 0.4551, 0.9944, 0.8284], ["Si", 0.0397, 0.926, 0.7444], ["O", 0.2246, 0.059, 0.1551], ["Ge", 0.5161, 0.2398, 0.1948], ["Ge", 0.7591, 0.2056, 0.8626], ["O", 0.0535, 0.3109, 0.7162], ["Si", 0.4478, 0.0066, 0.7014], ["O", 0.4143, 0.1783, 0.92], ["Si", 0.8938, 0.017, 0.0832], ["O", 0.7157, 0.1749, 0.4522], ["O", 0.5081, 0.347, 0.1092], ["O", 0.3843, 0.0006, 0.0274], ["O", 0.3273, 0.9781, 0.6565], ["Si", 0.4969, 0.4068, 0.3728], ["O", 0.9792, 0.6389, 0.9548], ["O", 0.0929, 0.6299, 0.3678], ["Si", 0.8847, 0.4369, 0.5436], ["O", 0.5639, 0.4661, 0.9567], ["O", 0.9927, 0.8524, 0.8403], ["O", 0.23, 0.4616, 0.4297], ["O", 0.8484, 0.0928, 0.8603], ["Si", 0.6535, 0.9488, 0.0422], ["O", 0.0699, 0.4172, 0.2822], ["O", 0.2663, 0.4191, 0.1961], ["Ge", 0.8214, 0.9926, 0.6206], ["O", 0.7809, 0.3343, 0.1693], ["O", 0.9562, 0.9433, 0.6449], ["Si", 0.6628, 0.7612, 0.8872], ["O", 0.6463, 0.1781, 0.1705], ["O", 0.8399, 0.3174, 0.5431], ["O", 0.4344, 0.4972, 0.3], ["Si", 0.3118, 0.441, 0.5283], ["O", 0.8112, 0.1317, 0.6365], ["O", 0.4821, 0.1271, 0.6695], ["Si", 0.4604, 0.0566, 0.9397], ["O", 0.1547, 0.871, 0.706], ["O", 0.4137, 0.1549, 0.1657], ["O", 0.1293, 0.2539, 0.1526], ["O", 0.6236, 0.9164, 0.1625]]}, "run_times": ["r²SCAN and HSE06 on the channel's crystal in our DFT code (8 atoms): 26 s on 16 vCPUs (Intel Xeon).", "melt, quench and vibrations of the glass with PET-MAD, 6 runs (120 atoms): 1,180 to 2,224 s each on 4 vCPUs (AMD EPYC, Intel Xeon).", "r²SCAN relaxation of the glass in our DFT code, 6 runs (120 atoms): 95 to 246 s each on 16 vCPUs (AMD EPYC, Intel Xeon).", "levels of the glass in our DFT code, once with HSE06 and twice with dielectric-dependent PBE0, 6 runs (120 atoms): 286 to 622 s each on 16 vCPUs (AMD EPYC).", "melt and quench of the insulator on the channel with PET-MAD, 10 runs (233 atoms): 927 to 1,444 s each on 16 vCPUs (AMD EPYC).", "r²SCAN relaxation of the stack in our DFT code, 10 runs (233 atoms): 106 to 284 s each on 16 vCPUs (AMD EPYC, Intel Xeon)."]}